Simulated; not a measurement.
{"material": "amorphous In₆₅Al₃₅ oxide", "family": "amorphous oxide semiconductors", "design": {"base": "In", "second": "Al", "second_percent": 35, "third": null, "third_percent": 0, "fourth": null, "fourth_percent": 0}, "nominal_atomic_percent": {"Al": 14.0, "In": 26.0, "O": 60.0}, "method": "One cell of this glass, which learned potentials quenched from the melt and DFT then relaxed. One cell's values scatter about the glass's. Springs kept the hot anions from pairing. So fast a quench leaves more disorder than a real glass has, and the composition may really crystallise or unmix. VASP then calculated the cells in r²SCAN+rVV10 at one k-point, without spin. A cell counts as relaxed if no force is over 0.15 eV/Å. A learned potential proposes how the ions follow a strain or a field, and directions in which it slides are pinned. That can leave one cell's modulus a fifth too high. The moduli are Voigt's averages, an upper bound. Neighbours are counted within 1.32 times the cation's usual distance to its three nearest anions, and their means are over the cations. The mean bond length averages each kind of bond's median. The formation energy is from the elements' crystals and molecules, whose runs had their own cutoff and k-meshes, with no correction. The electrons' responses are plain r²SCAN's. The spectrum is of independent electrons on a finer mesh, with the empty bands raised by HSE06's shift. Tauc's line is fitted where α is 30,000 to 200,000 per cm, and no gap is given where it ends well below the cells' lowest transitions. The index is at 633 nm, from ε∞ in a finite field, with that spectrum's dispersion.", "check_against_measurements": {"summary": "Against measurements on dense films and bulk glasses of oxides and oxynitrides, this method's mean error, and its root-mean-square error in a change, were: density 1% low and 5% (45 cases); Young's modulus 18% low and 21% (29 cases); index 1% high and 3% (34 cases); dielectric constant κ 3% low and 37% (76 cases); Tauc gap 13% low and 23% (31 cases, and 1 with no value). Over amorphous materials of all sorts, they were 1% high and 2% for 50 bond lengths, and 1% high and 13% for 53 coordination numbers. No formation energy or thermal conductivity was compared.", "properties": {"density": {"bar": "met", "least_change_taken_as_resolved": "12%"}, "Young's modulus": {"bar": "missed, with an error in a change of 21% (23% among films), against a bar of 11% and 64% for predicting no change", "least_change_taken_as_resolved": "26%"}, "refractive index": {"bar": "missed, with an error in a change of 4.1% among films, against a bar of 3.5% and 19% for predicting no change", "least_change_taken_as_resolved": "7%"}, "dielectric constant κ": {"bar": "missed, with an error in a change of 37% (45% among films), against a bar of 15% and 90% for predicting no change", "least_change_taken_as_resolved": "57%"}, "mean bond length": {"bar": "missed, with an error in a change of 2.7% among films, against a bar of 2% and 22% for predicting no change", "least_change_taken_as_resolved": "4%"}, "mean coordination number": {"bar": "missed, with an error in a change of 13% (15% among films), against a bar of 10% and 69% for predicting no change", "least_change_taken_as_resolved": "17%"}}}, "atoms_in_the_cell": {"Al": 14, "In": 26, "O": 60}, "density_g_per_cm3": 5.842, "youngs_modulus_gpa": 127.286, "mean_coordination": 5.375, "mean_bond_length_angstrom": 2.05, "formation_energy_ev_per_atom": -2.273, "static_dielectric_constant": 15.052, "refractive_index": 1.969, "bulk_modulus_gpa": 111.748, "shear_modulus_gpa": 48.577, "electronic_dielectric_constant": 3.723, "hse06_gap_between_levels_at_gamma_ev": 2.815, "failures": [], "structure_from_the_learned_potential": {"cubic_cell_side_angstrom": 10.742, "positions_angstrom": {"Al": [[0.975, 0.075, 3.943], [6.969, 10.354, 8.594], [8.169, 8.46, 0.27], [5.574, 8.063, 5.996], [3.181, 2.467, 8.786], [7.665, 1.36, 3.355], [4.557, 5.44, 4.462], [0.625, 3.196, 10.381], [9.727, 9.625, 8.411], [7.691, 7.414, 8.295], [6.618, 0.214, 0.656], [1.082, 4.206, 7.703], [5.204, 5.263, 7.299], [1.629, 10.125, 9.279]], "In": [[2.967, 6.48, 1.819], [0.069, 6.423, 9.946], [9.451, 3.853, 1.662], [0.888, 5.703, 4.454], [8.765, 4.873, 7.182], [2.58, 7.434, 7.788], [3.121, 2.862, 5.449], [3.024, 8.339, 4.501], [9.184, 1.822, 8.827], [7.868, 5.887, 4.131], [6.163, 2.656, 9.448], [6.557, 5.966, 1.038], [3.904, 4.884, 10.196], [1.945, 3.179, 2.505], [0.779, 8.589, 1.464], [6.668, 2.535, 6.065], [10.042, 2.891, 4.739], [9.961, 0.642, 1.012], [4.037, 10.566, 7.415], [6.469, 8.846, 3.152], [4.534, 0.412, 3.827], [8.686, 10.27, 5.583], [5.019, 8.068, 9.702], [10.654, 8.044, 6.034], [5.43, 3.183, 2.208], [3.34, 0.647, 0.856]], "O": [[6.948, 7.576, 4.843], [1.287, 5.864, 8.278], [8.291, 9.046, 9.265], [1.916, 10.041, 0.312], [5.159, 9.326, 4.646], [0.138, 4.721, 0.407], [7.045, 7.149, 10.021], [8.19, 4.166, 5.278], [6.32, 8.614, 7.611], [1.279, 2.011, 0.898], [4.255, 6.307, 8.56], [3.823, 1.013, 5.686], [5.923, 0.765, 7.569], [5.071, 3.995, 5.875], [4.709, 3.76, 8.45], [0.206, 4.181, 3.209], [7.709, 3.129, 7.919], [0.113, 4.323, 6.173], [6.861, 1.698, 1.696], [10.537, 0.1, 9.565], [3.303, 4.453, 1.495], [8.184, 5.286, 2.158], [5.885, 9.914, 10.038], [4.755, 6.425, 5.953], [10.655, 3.293, 8.663], [9.238, 2.075, 2.818], [0.667, 8.928, 8.179], [7.745, 10.367, 3.755], [8.642, 0.19, 7.648], [1.196, 1.844, 4.275], [6.889, 5.907, 7.495], [2.473, 0.804, 8.521], [3.711, 1.955, 2.558], [0.048, 10.016, 5.232], [3.251, 9.081, 8.971], [9.854, 7.885, 0.403], [3.777, 8.706, 6.491], [9.614, 2.46, 0.072], [2.575, 10.144, 3.614], [8.186, 10.142, 0.981], [4.614, 6.691, 0.507], [4.148, 6.937, 3.476], [1.802, 7.175, 0.218], [4.279, 1.835, 10.16], [5.883, 4.102, 0.279], [8.462, 1.593, 5.244], [8.947, 8.602, 6.929], [2.874, 4.573, 4.29], [7.282, 7.785, 1.71], [6.1, 1.939, 4.103], [5.803, 4.939, 3.275], [2.424, 3.192, 7.278], [7.374, 1.049, 9.832], [2.228, 3.66, 9.693], [1.472, 7.358, 3.079], [5.191, 10.389, 1.839], [1.745, 7.155, 5.797], [0.096, 10.288, 2.492], [9.264, 6.418, 8.463], [9.78, 6.609, 4.791]]}}, "structure_relaxed_by_dft": {"cubic_cell_side_angstrom": 10.711, "positions_angstrom": {"Al": [[0.956, 0.062, 3.955], [6.953, 10.33, 8.571], [8.156, 8.431, 0.28], [5.556, 8.056, 5.988], [3.175, 2.465, 8.745], [7.626, 1.351, 3.336], [4.559, 5.431, 4.458], [0.622, 3.182, 10.34], [9.695, 9.595, 8.397], [7.692, 7.414, 8.254], [6.601, 0.217, 0.649], [1.082, 4.192, 7.662], [5.197, 5.253, 7.272], [1.622, 10.086, 9.259]], "In": [[2.983, 6.462, 1.834], [0.086, 6.404, 9.916], [9.414, 3.824, 1.647], [0.876, 5.681, 4.435], [8.75, 4.869, 7.135], [2.591, 7.402, 7.766], [3.101, 2.855, 5.403], [3.006, 8.31, 4.506], [9.153, 1.819, 8.785], [7.848, 5.885, 4.11], [6.154, 2.653, 9.411], [6.549, 5.944, 1.032], [3.886, 4.879, 10.164], [1.929, 3.167, 2.482], [0.788, 8.555, 1.476], [6.635, 2.526, 6.043], [9.999, 2.868, 4.718], [9.94, 0.629, 1.003], [4.034, 10.537, 7.408], [6.415, 8.807, 3.137], [4.512, 0.416, 3.826], [8.625, 10.208, 5.561], [5.008, 8.049, 9.684], [10.622, 7.994, 6.076], [5.387, 3.187, 2.187], [3.346, 0.628, 0.839]], "O": [[6.929, 7.568, 4.842], [1.298, 5.84, 8.248], [8.258, 9.035, 9.255], [1.9, 10.006, 0.324], [5.146, 9.324, 4.661], [0.139, 4.704, 0.404], [7.038, 7.132, 9.988], [8.159, 4.145, 5.241], [6.29, 8.623, 7.601], [1.26, 1.994, 0.884], [4.261, 6.291, 8.542], [3.826, 1.023, 5.692], [5.913, 0.788, 7.551], [5.055, 4.01, 5.836], [4.7, 3.753, 8.408], [0.196, 4.16, 3.194], [7.69, 3.134, 7.887], [0.116, 4.298, 6.138], [6.82, 1.701, 1.676], [10.516, 0.094, 9.534], [3.316, 4.428, 1.496], [8.18, 5.28, 2.144], [5.848, 9.904, 10.008], [4.722, 6.429, 5.947], [10.634, 3.275, 8.621], [9.201, 2.05, 2.8], [0.658, 8.877, 8.165], [7.695, 10.326, 3.732], [8.62, 0.181, 7.617], [1.188, 1.832, 4.277], [6.88, 5.913, 7.451], [2.456, 0.805, 8.493], [3.682, 1.937, 2.546], [0.033, 9.968, 5.252], [3.234, 9.055, 8.963], [9.844, 7.877, 0.387], [3.754, 8.693, 6.483], [9.578, 2.452, 0.052], [2.56, 10.111, 3.612], [8.16, 10.108, 0.985], [4.616, 6.685, 0.524], [4.175, 6.95, 3.47], [1.821, 7.136, 0.222], [4.27, 1.834, 10.121], [5.873, 4.097, 0.261], [8.423, 1.566, 5.227], [8.889, 8.548, 6.936], [2.869, 4.584, 4.261], [7.281, 7.752, 1.721], [6.067, 1.948, 4.078], [5.791, 4.941, 3.249], [2.428, 3.188, 7.239], [7.362, 1.046, 9.801], [2.224, 3.649, 9.664], [1.474, 7.325, 3.083], [5.168, 10.342, 1.827], [1.739, 7.108, 5.791], [0.081, 10.243, 2.503], [9.256, 6.399, 8.432], [9.742, 6.59, 4.808]]}}, "run_times": ["melt and quench on the learned potential PET-MAD-S 1.6 (with VASP's single points, to correct its pressure), 6 runs (100 atoms): 2,156 to 4,831 s each on 16 vCPUs (AMD EPYC, Intel Xeon).", "r²SCAN+rVV10 relaxation in VASP, 6 runs (100 atoms): 606 to 3,356 s each on 16 vCPUs (AMD EPYC).", "r²SCAN response to a field in VASP, 4 runs (100 atoms): 845 to 2,008 s each on 16 vCPUs (AMD EPYC, Intel Xeon).", "r²SCAN+rVV10 force constants in VASP, 4 runs (100 atoms): 677 to 1,223 s each on 16 vCPUs (AMD EPYC).", "r²SCAN+rVV10 elastic constants in VASP, 6 runs (100 atoms): 1,008 to 1,517 s each on 16 vCPUs (AMD EPYC, Intel Xeon).", "HSE06 levels in VASP, 4 runs (100 atoms): 142 to 297 s each on 16 vCPUs (AMD EPYC, Intel Xeon).", "r²SCAN optical spectrum in VASP, 4 runs (100 atoms): 1,042 to 1,911 s each on 16 vCPUs (AMD EPYC)."]}